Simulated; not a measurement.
{"formula": "CaLa9Cr5Ti5O30", "space_group": "P1", "property": "magnetic ground state among collinear orders", "method": {"name": "r²SCAN+U (U = 1 eV on Cr and 1.4 eV on Ti)", "program": "dft", "known_error": "On oxides and halides with a U in our tests, it told rightly whether a magnet has a net moment or is an antiferromagnet in 158 of 184, missed measured ordered moments by 0.3 μB on average, and gave an order to 10 of 11 that really have none. Its competing phases and elements may have used any of our builds. Put on one zero, their energies agreed within 0.13 meV per atom in nine of ten, but about one magnetic run in fifty ended in another state."}, "notes": ["The moments are spins alone, and a site's is that within a sphere whose radius is about 0.4 of its atom's shortest bond.", "A label such as Cr1 counts that element's sites, in the structure's order.", "In our tests on oxides, the gap in r²SCAN with a U missed measured ones by 0.5 eV on average, and was about as often too wide as too narrow."], "caution": "Some of these results are doubtful; see the notes after them.", "values": {"magnetic_order": "ferrimagnetic", "kind_of_order_is_decided_in_this_method": false, "net_moment_μB_per_formula_unit": 1.0, "magnetisation_T": 0.019, "site_moments_μB": {"Cr1": -2.37, "Cr2": -2.35, "Cr3": 2.35, "Cr4": 2.35, "Cr5": 2.36, "Ti1": -0.62, "Ti2": 0.62, "Ti3": -0.63, "Ti4": -0.63, "Ti5": -0.03}, "list_of_orders": [{"order": "the ground state's order (spins opposed in none of the Cr5–Ti2 pairs at 3.88 Å, all of the Cr5–Ti4 pairs at 3.90 Å, all of the Cr2–Cr4 pairs at 3.90 Å, all of the Cr1–Cr3 pairs at 3.90 Å, none of the Ti1–Ti3 pairs at 3.91 Å and all of the Cr1–Cr4 pairs at 3.91 Å)", "energy_meV_per_magnetic_atom": -27}, {"order": "spins opposed in none of the Cr5–Ti2 pairs at 3.88 Å, all of the Cr5–Ti4 pairs at 3.90 Å, all of the Cr2–Cr4 pairs at 3.90 Å, all of the Cr1–Cr3 pairs at 3.90 Å, all of the Ti1–Ti3 pairs at 3.91 Å and all of the Cr1–Cr4 pairs at 3.91 Å", "energy_meV_per_magnetic_atom": -27}, {"order": "spins opposed in all of the Cr5–Ti2 pairs at 3.88 Å, all of the Cr5–Ti4 pairs at 3.90 Å, all of the Cr2–Cr4 pairs at 3.90 Å, all of the Cr1–Cr3 pairs at 3.90 Å, none of the Ti1–Ti3 pairs at 3.91 Å and all of the Cr1–Cr4 pairs at 3.91 Å", "energy_meV_per_magnetic_atom": -27}, {"order": "spins opposed in all of the Cr5–Ti2 pairs at 3.88 Å, all of the Cr5–Ti4 pairs at 3.90 Å, all of the Cr2–Cr4 pairs at 3.90 Å, all of the Cr1–Cr3 pairs at 3.90 Å, all of the Ti1–Ti3 pairs at 3.91 Å and all of the Cr1–Cr4 pairs at 3.91 Å", "energy_meV_per_magnetic_atom": -26}, {"order": "parallel spins", "energy_meV_per_magnetic_atom": 0}]}, "structure": {"cell": {"a": 5.534, "b": 9.611, "c": 12.336, "alpha": 75.16, "beta": 77.86, "gamma": 73.96}, "sites": [["Ca", "1a", -0.0164, 0.0033, 0.0047], ["La", "1a", 0.0061, 0.4969, 0.4977], ["La", "1a", 0.205, 0.8963, 0.6955], ["La", "1a", 0.1928, 0.3958, 0.2028], ["La", "1a", 0.4075, 0.2936, 0.8992], ["La", "1a", 0.3906, 0.8012, 0.4028], ["La", "1a", 0.6, 0.204, 0.5978], ["La", "1a", 0.6038, 0.6881, 0.0974], ["La", "1a", 0.7993, 0.5971, 0.7973], ["La", "1a", 0.8038, 0.0949, 0.2986], ["Cr", "1a", 0.1991, 0.1481, 0.4504], ["Cr", "1a", 0.4, 0.5498, 0.6481], ["Cr", "1a", 0.5985, 0.4457, 0.35], ["Cr", "1a", 0.7983, 0.8487, 0.5498], ["Cr", "1a", 0.8031, 0.3429, 0.0484], ["Ti", "1a", -0.001, 0.7475, 0.2479], ["Ti", "1a", 0.0015, 0.2457, 0.751], ["Ti", "1a", 0.199, 0.648, 0.9485], ["Ti", "1a", 0.4012, 0.0466, 0.1473], ["Ti", "1a", 0.5952, 0.9471, 0.8512], ["O", "1a", 0.0658, 0.4581, 0.9832], ["O", "1a", 0.0643, 0.1685, 0.1108], ["O", "1a", 0.1275, 0.2279, 0.5898], ["O", "1a", 0.0696, 0.661, 0.1065], ["O", "1a", 0.144, 0.4317, 0.7119], ["O", "1a", 0.1327, 0.7225, 0.5879], ["O", "1a", 0.2637, 0.8569, 0.1873], ["O", "1a", 0.269, 0.5654, 0.3107], ["O", "1a", 0.3282, 0.6282, 0.7881], ["O", "1a", 0.2618, 0.0675, 0.3131], ["O", "1a", 0.35, 0.1189, 0.7825], ["O", "1a", 0.3301, 0.8385, 0.9138], ["O", "1a", 0.4645, 0.976, 0.5117], ["O", "1a", 0.4614, 0.2654, 0.3846], ["O", "1a", 0.541, 0.0243, 0.9839], ["O", "1a", 0.4717, 0.471, 0.5079], ["O", "1a", 0.5479, 0.5178, 0.984], ["O", "1a", 0.5365, 0.2333, 0.1137], ["O", "1a", 0.6592, 0.6697, 0.5811], ["O", "1a", 0.6602, 0.3802, 0.7106], ["O", "1a", 0.7334, 0.4242, 0.1896], ["O", "1a", 0.6702, 0.8652, 0.71], ["O", "1a", 0.7305, 0.9263, 0.1867], ["O", "1a", 0.7369, 0.627, 0.3149], ["O", "1a", 0.8563, 0.0624, 0.7786], ["O", "1a", 0.8516, 0.7716, 0.909], ["O", "1a", 0.9212, 0.8287, 0.393], ["O", "1a", 0.8769, 0.2627, 0.9087], ["O", "1a", 0.9409, 0.0274, 0.5188], ["O", "1a", 0.9324, 0.3203, 0.391]], "relaxed_in": "r²SCAN+U (U = 1 eV on Cr and 1.4 eV on Ti)", "starting_structure": "a calculated one from the Materials Project"}, "ground_state": {"method": "r²SCAN+U", "program": "dft", "energy_above_hull_meV_per_atom": 17}, "notes_on_the_results": {"notes": ["By their coarse meshes of k-points, the list's energies can be several meV off.", "The lowest calculated mixture of competing phases rests on the fitted energy of Cr, with which that metal's compounds are usually off by 0.1 eV for each of its atoms, and seldom by over 0.3. Alloys and other metal-rich compounds of Cr are left out in r²SCAN+U, and one of them might lower the mixture.", "The magnetic order is undecided, since the lowest states are too close to rank with confidence. One of them has opposed spins and no net moment, and the values are for another. Spins are opposed in all of the Cr5–Ti4 pairs at 3.89 Å and in all of the Cr1–Cr3 pairs at 3.89 Å. The pairs that O bridges at over 140° are Cr–O–Ti at 3.88 Å (152 to 159°) and 3.94 Å (153 to 163°), 77% opposed; Cr–O–Cr at 3.91 Å (155 to 162°) and 3.95 Å (159°), 7/8 opposed; and Ti–O–Ti at 3.91 Å (153 to 160°), all parallel.", "This is the lowest state found from 91 collinear starts. The list's distances and energies, per magnetic atom, are from rougher runs with fewer k-points, on the structure relaxed from parallel spins. With the two compared states relaxed and with the full k-points, this state lies 30 meV per magnetic atom below parallel spins. The list leaves out further states, from −25 up. The atoms that count as magnetic here are all of the Cr and 4/5 of the Ti.", "The electrons with a U may settle in several states, and this is the lowest that a search found in this cell."]}}